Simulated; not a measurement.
{"property": "energy of a planar fault", "host": "CuZn", "host_structure": "B2", "fault": "antiphase boundary on (1 1 2), with a shift of 1/2[1 1 -1]", "series": ["The antiphase boundary on (1 1 2), with a shift of 1/2[1 1 -1] in B2 crystals", "Planar faults in B2 CuZn"], "definition": "The energy is the excess over the perfect crystal, for each unit of the fault's area.", "method": "r²SCAN, with plane waves and PAW, in a periodic cell of 40 atoms with no vacuum, and one fault in its 24 Å. The learned potential PET-MAD relaxed 4 shaken starts, and 4 in cells doubled in the plane. r²SCAN relaxed the ideal structure, the potential's lowest and a shake of the best, with the atoms and the cell's third vector free. No atom was added or removed. The plane waves faded out smoothly about a cutoff of 450 eV, with Gaussian smearing of 0.2 eV, and energies are taken to zero width. It was relaxed on 10×8×2 k-points, and its energy is on 20×16×4. The DFT code's search for lower electronic states ran on each final structure, on the coarser mesh, and included magnetic ones. PBEsol, RPBE and LDA repeated it as single points on r²SCAN's structures, at 360, 360 and 360 eV. The structures were scaled by 0.997 for PBEsol, 1.028 for RPBE and 0.983 for LDA, which brings the pure host to that functional's own volume. There is no spin–orbit coupling, and no vibration or temperature. Neighbours are listed out to 3.08 Å, or to 1.22 times the nearest one's distance if that is more.", "known_errors": "This method missed its check against measurements. On 15 faults in eight ordered metals the median error was 41% (57 mJ/m²), 13 were too high, seven of them twofold or more, and only 52 of 75 pairs were in the right order. Cells half as long again moved 14 faults' energies by 1.2 mJ/m² (0.5%) on average, and at most by 9 (2.5%). A search with about three times the starts changed none of 19 boundaries drawn at random. A metal's expansion is an estimate, corrected by the finer mesh's stress and a guessed stiffness, and can differ by 0.05 Å from its relaxed structure's.", "fault_energy_mJ_per_m2": {"r2SCAN": 125, "PBEsol": 120, "RPBE": 101, "LDA": 127}, "agreement": "The methods agree on the sign. They span 26, or 22% of their mean size.", "at_the_fault_r2SCAN": {"energy_for_each_cell_of_the_plane_meV": 163.3, "area_of_that_cell_ang2": 20.86, "on_the_coarser_mesh_mJ_per_m2": 117, "expansion_along_the_normal_ang": 0.02, "nearest_inequivalent_atoms": [{"element": "Cu", "height_ang": -2.93, "neighbours_ang": "2 Zn at 2.524, 5 Zn at 2.532, 1 Zn at 2.544, 2 Cu at 2.863, 1 Cu at 2.915, 1 Cu at 2.921, 2 Cu at 2.962", "bader_charge_e": -0.17}, {"element": "Zn", "height_ang": -2.93, "neighbours_ang": "3 Cu at 2.524, 3 Cu at 2.533, 1 Cu at 2.544, 1 Cu at 2.575, 2 Zn at 2.852, 1 Zn at 2.857, 1 Zn at 2.923, 2 Zn at 2.960", "bader_charge_e": 0.18}, {"element": "Cu", "height_ang": -1.8, "neighbours_ang": "3 Zn at 2.501, 1 Zn at 2.510, 1 Cu at 2.522, 2 Zn at 2.524, 1 Zn at 2.545, 2 Cu at 2.863, 1 Cu at 2.920, 1 Zn at 2.968, 2 Cu at 3.023", "bader_charge_e": -0.17}, {"element": "Zn", "height_ang": -1.79, "neighbours_ang": "2 Cu at 2.512, 2 Cu at 2.526, 2 Cu at 2.533, 1 Cu at 2.545, 1 Zn at 2.577, 2 Zn at 2.852, 1 Cu at 2.894, 1 Zn at 2.930, 2 Zn at 3.011", "bader_charge_e": 0.16}, {"element": "Zn", "height_ang": -0.58, "neighbours_ang": "2 Cu at 2.500, 1 Cu at 2.517, 1 Cu at 2.524, 1 Cu at 2.540, 1 Zn at 2.577, 2 Zn at 2.589, 2 Cu at 2.836, 1 Zn at 2.857, 1 Cu at 2.968, 2 Zn at 3.011", "bader_charge_e": 0.13}, {"element": "Cu", "height_ang": -0.52, "neighbours_ang": "1 Zn at 2.517, 3 Cu at 2.523, 2 Zn at 2.526, 1 Zn at 2.540, 1 Zn at 2.575, 2 Zn at 2.836, 1 Zn at 2.894, 1 Cu at 2.915, 2 Cu at 3.023", "bader_charge_e": -0.14}, {"element": "Cu", "height_ang": 0.58, "neighbours_ang": "1 Zn at 2.517, 3 Cu at 2.523, 2 Zn at 2.526, 1 Zn at 2.540, 1 Zn at 2.575, 2 Zn at 2.836, 1 Zn at 2.894, 1 Cu at 2.915, 2 Cu at 3.023", "bader_charge_e": -0.14}, {"element": "Cu", "height_ang": 1.86, "neighbours_ang": "3 Zn at 2.501, 1 Zn at 2.510, 1 Cu at 2.522, 2 Zn at 2.524, 1 Zn at 2.545, 2 Cu at 2.863, 1 Cu at 2.920, 1 Zn at 2.968, 2 Cu at 3.023", "bader_charge_e": -0.17}, {"element": "Zn", "height_ang": 2.99, "neighbours_ang": "3 Cu at 2.524, 3 Cu at 2.533, 1 Cu at 2.544, 1 Cu at 2.575, 2 Zn at 2.852, 1 Zn at 2.857, 1 Zn at 2.923, 2 Zn at 2.960", "bader_charge_e": 0.17}, {"element": "Cu", "height_ang": 3.0, "neighbours_ang": "2 Zn at 2.524, 5 Zn at 2.532, 1 Zn at 2.544, 2 Cu at 2.863, 1 Cu at 2.915, 1 Cu at 2.921, 2 Cu at 2.962", "bader_charge_e": -0.17}]}, "starts_on_the_coarser_mesh_r2SCAN": [{"start": "the ideal structure", "atoms": 40, "energy_mJ_per_m2": 117, "sideways_move_from_the_ideal_ang": 0.03, "ended": "as the one given"}, {"start": "the potential's lowest", "atoms": 40, "energy_mJ_per_m2": 117, "sideways_move_from_the_ideal_ang": 0.07}, {"start": "a shake of the best", "atoms": 40, "energy_mJ_per_m2": 117, "sideways_move_from_the_ideal_ang": 0.04}], "perfect_crystal_r2SCAN": {"space_group": "Pm-3m (221)", "unstrained_cell_to_which_the_indices_refer": {"a_ang": 2.918, "b_ang": 2.918, "c_ang": 2.918, "alpha": 90.0, "beta": 90.0, "gamma": 90.0}, "bulk_modulus_at_fixed_shape_and_sites_GPa": 134, "atoms": [{"element": "Cu", "neighbours_ang": "8 Zn at 2.528, 6 Cu at 2.919", "bader_charge_e": -0.17}, {"element": "Zn", "neighbours_ang": "8 Cu at 2.528, 6 Zn at 2.919", "bader_charge_e": 0.17}]}, "structure_r2SCAN": {"space_group": "P2_1/m (11)", "cell_ang": [[4.127, 0.0, 0.0], [0.0, 5.055, 0.0], [0.0, -0.873, 23.861]], "atoms_ang": ["Cu 2.064 3.388 0.580", "Zn 2.064 0.859 0.580", "Cu 0.000 1.702 1.773", "Zn 0.000 4.229 1.775", "Cu 2.064 0.022 2.962", "Zn 2.064 2.549 2.963", "Cu 0.000 3.383 4.163", "Zn 0.000 0.857 4.162", "Cu 2.064 1.717 5.344", "Zn 2.064 4.245 5.342", "Cu 0.000 0.010 6.556", "Zn 0.000 2.538 6.552", "Cu 2.064 3.415 7.714", "Zn 2.064 0.884 7.723", "Cu 0.000 1.685 8.949", "Zn 0.000 4.208 8.951", "Cu 2.064 0.060 10.088", "Zn 2.064 2.605 10.094", "Cu 0.000 3.315 11.367", "Zn 0.000 0.776 11.304", "Cu 2.064 4.268 12.463", "Zn 2.064 1.752 12.526", "Cu 0.000 2.467 13.742", "Zn 0.000 -0.078 13.735", "Cu 2.064 0.842 14.880", "Zn 2.064 3.374 14.878", "Cu 0.000 4.168 16.115", "Zn 0.000 1.644 16.107", "Cu 2.064 2.517 17.273", "Zn 2.064 -0.011 17.277", "Cu 0.000 0.810 18.486", "Zn 0.000 3.337 18.488", "Cu 2.064 4.200 19.667", "Zn 2.064 1.670 19.668", "Cu 0.000 2.505 20.867", "Zn 0.000 -0.022 20.867", "Cu 2.064 0.826 22.057", "Zn 2.064 3.354 22.054", "Cu 0.000 4.195 23.250", "Zn 0.000 1.668 23.250"]}, "run_times": ["r²SCAN relaxation of the perfect crystal, in the DFT code (2 atoms): 13 s on 8 vCPUs (AMD EPYC).", "a search of a boundary's structures on the learned potential PET-MAD (40 atoms): 52 s on 16 vCPUs (Intel Xeon).", "r²SCAN relaxation of a fault, with single points of it and of the perfect crystal, in the DFT code (40 atoms): 947 s on 16 vCPUs (AMD EPYC).", "PBEsol search for the perfect crystal's volume, in the DFT code (2 atoms): 5 s on 8 vCPUs (AMD EPYC).", "PBEsol single points on r²SCAN's structures, in the DFT code (40 atoms): 189 s on 16 vCPUs (AMD EPYC).", "RPBE search for the perfect crystal's volume, in the DFT code (2 atoms): 7 s on 8 vCPUs (AMD EPYC).", "RPBE single points on r²SCAN's structures, in the DFT code (40 atoms): 172 s on 16 vCPUs (AMD EPYC).", "LDA search for the perfect crystal's volume, in the DFT code (2 atoms): 4 s on 8 vCPUs (AMD EPYC).", "LDA single points on r²SCAN's structures, in the DFT code (40 atoms): 171 s on 16 vCPUs (AMD EPYC)."]}